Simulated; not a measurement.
{"material": "Ir(001) on Mo₂N(001) (anti-anatase structure)", "family": "metal films on ceramics with which they would react", "design": {"metal": "Ir(001)", "substrate": "Mo2N(001)"}, "interface": "Ir(001) on Mo₂N(001) (anti-anatase structure)", "metal_structure": "fcc", "model": "A clean film on a clean face, at 0 K. It is strained to a common cell with at least six of its atoms to a layer, and never to a smaller one or a multiple of that, even where the two lattices match, so it usually meets the face at many different sites. The work of adhesion is the work to part them, or twice the metal's surface energy if that is less. The contact angle follows from it by the Young–Dupré equation.", "method": "r²SCAN+rVV10 with PAW at 450 eV, in the DFT code. The learned potential PET-MAD searched for the face's reconstruction and the film's placing, and DFT relaxed the lowest that it found, with the ceramic's lower half held and the film's outer layers rigid. There is no dipole correction. Each material's crystal and surface energy, and an insulator's band edges, were calculated once beforehand, and aren't among this design's timed runs.", "check_against_measurements": {"summary": "This method failed its check. On 45 pairs that would react, changes in the work of adhesion were 1.3 J/m² from those of liquid drops, mostly read at second hand, where 0.45 was allowed and predicting none gives 0.94. Under half of the large changes had the right sign. The drops' works were divided by 0.78, for temperature. A real drop lies on the products of its reaction, while this film lies on the unreacted crystal. The angle was not scored, and the height and any barrier are unchecked.", "properties": {}}, "known_limit": "The work to part is the strained film's, while the metal's surface energy is the unstrained one. The contact angle, the cap on the work of adhesion and any interface energy therefore mix the two, and may be biased where the strain changes the film's area by over 5%, as it does in this cell. The size of that bias wasn't calculated.", "work_of_adhesion_J_per_m2": 4.85, "work_to_part_J_per_m2": 4.85, "work_to_part_before_sides_relax_J_per_m2": 5.95, "work_to_part_by_PET_MAD_J_per_m2": 3.88, "given_back_as_sides_relax_J_per_m2": {"film": 0.29, "ceramic": 0.8}, "contact_angle_degrees": 69, "metal_surface_energy_J_per_m2": 3.55, "ceramic_surface_energy_mean_of_both_faces_J_per_m2": 2.3, "first_layer_above_highest_ceramic_atom_angstrom": 1.95, "first_layer_to_nearest_ceramic_atom": {"Ir–Mo": {"least_angstrom": 2.43, "mean_angstrom": 2.58, "film_atoms": 9, "film_atoms_near_the_least": 9, "near_means_within_angstrom": 0.35}, "Ir–N": {"least_angstrom": 2.14, "mean_angstrom": 2.92, "film_atoms": 9, "film_atoms_near_the_least": 2, "near_means_within_angstrom": 0.35}}, "in_the_top_angstrom_of_a_cell_of_the_bare_face": "1 N and 2 Mo", "area_angstrom2": 72.2, "film_principal_strains": [0.0445, 0.0445], "angle_as_laid_between_film_shortest_in_plane_bond_and_face_shortest_repeat_degrees": 0.0, "k_mesh": [3, 3, 1], "crystals": ["Mo₂N is indexed in I41/amd, with a = 4.248 Å, c = 7.903 Å, as DFT relaxed it. It started from the Crystallography Open Database's entry 1541975, which PET-MAD relaxed first."], "structure_relaxed_by_PET_MAD": {"cell_angstrom": [[8.495, 0.0, 0.0], [0.0, 8.495, 0.0], [0.0, 0.0, 29.057]], "elements": ["Mo", "Mo", "Mo", "Mo", "N", "N", "N", "N", "Mo", "Mo", "Mo", "Mo", "Mo", "Mo", "Mo", "Mo", "N", "N", "N", "N", "Mo", "Mo", "Mo", "Mo", "Mo", "Mo", "Mo", "Mo", "N", "N", "N", "N", "Mo", "Mo", "Mo", "Mo", "Mo", "Mo", "Mo", "Mo", "N", "N", "N", "N", "Mo", "Mo", "Mo", "Mo", "Mo", "Mo", "Mo", "Mo", "N", "N", "N", "N", "Mo", "Mo", "Mo", "Mo", "Mo", "Mo", "Mo", "Mo", "N", "N", "N", "N", "Mo", "Mo", "Mo", "Mo", "Ir", "Ir", "Ir", "Ir", "Ir", "Ir", "Ir", "Ir", "Ir", "Ir", "Ir", "Ir", "Ir", "Ir", "Ir", "Ir", "Ir", "Ir", "Ir", "Ir", "Ir", "Ir", "Ir", "Ir", "Ir", "Ir", "Ir", "Ir", "Ir", "Ir", "Ir", "Ir", "Ir", "Ir", "Ir", "Ir"], "positions_angstrom": [[0.012, 0.001, 5.77], [0.012, 4.249, 5.77], [4.26, 0.001, 5.77], [4.26, 4.249, 5.77], [8.495, 2.123, 5.5], [8.495, 6.371, 5.5], [4.247, 2.123, 5.5], [4.247, 6.371, 5.5], [2.124, 2.125, 5.861], [2.124, 6.373, 5.861], [6.371, 2.125, 5.861], [6.371, 6.373, 5.861], [2.127, 8.494, 7.546], [2.127, 4.246, 7.546], [6.375, 8.494, 7.546], [6.375, 4.246, 7.546], [8.495, 8.495, 7.765], [8.495, 4.247, 7.765], [4.247, 8.495, 7.765], [4.247, 4.247, 7.765], [8.489, 2.124, 7.66], [8.489, 6.371, 7.66], [4.241, 2.124, 7.66], [4.241, 6.371, 7.66], [2.124, 2.124, 9.612], [2.124, 6.372, 9.612], [6.372, 2.124, 9.612], [6.372, 6.372, 9.612], [2.124, 0.0, 9.722], [2.124, 4.248, 9.722], [6.372, 0.0, 9.722], [6.372, 4.248, 9.722], [0.0, 0.0, 9.832], [0.0, 4.248, 9.832], [4.248, 0.0, 9.832], [4.248, 4.248, 9.832], [-0.012, 2.123, 11.513], [-0.011, 6.372, 11.578], [4.251, 2.127, 11.468], [4.252, 6.375, 11.501], [2.127, 2.105, 11.656], [2.126, 6.354, 11.694], [6.359, 2.108, 11.709], [6.36, 6.356, 11.74], [2.09, -0.024, 11.801], [2.095, 4.244, 11.803], [6.37, -0.02, 11.792], [6.368, 4.24, 11.798], [8.498, -0.009, 13.484], [8.501, 4.235, 13.47], [4.278, -0.002, 13.766], [4.273, 4.228, 13.75], [-0.053, 2.116, 13.58], [-0.046, 6.36, 13.756], [4.229, 2.108, 13.516], [4.227, 6.361, 13.571], [2.096, 2.103, 13.746], [2.097, 6.345, 13.825], [6.329, 2.099, 13.853], [6.338, 6.336, 13.927], [2.041, 8.557, 15.583], [2.045, 4.154, 15.574], [6.41, 8.496, 15.707], [6.404, 4.255, 15.687], [-0.058, -0.045, 15.518], [-0.06, 4.231, 15.508], [4.126, -0.014, 15.894], [4.134, 4.201, 15.882], [8.546, 2.086, 15.725], [8.557, 6.339, 15.962], [4.074, 2.086, 15.639], [4.126, 6.336, 15.653], [10.282, 7.682, 17.968], [10.278, 4.971, 17.972], [10.361, 10.579, 17.722], [7.472, 7.691, 18.016], [7.471, 4.968, 18.017], [7.469, 10.567, 17.96], [13.236, 7.809, 17.807], [13.234, 4.856, 17.811], [13.195, 10.576, 18.084], [11.72, 9.156, 19.745], [11.749, 6.325, 19.782], [11.717, 3.498, 19.742], [8.91, 9.152, 19.756], [8.919, 6.328, 19.87], [8.909, 3.499, 19.754], [6.058, 9.14, 19.845], [5.987, 6.327, 19.773], [6.065, 3.51, 19.841], [10.32, 7.742, 21.64], [10.32, 4.91, 21.64], [10.32, 10.574, 21.64], [7.489, 7.742, 21.64], [7.489, 4.91, 21.64], [7.489, 10.574, 21.64], [13.152, 7.742, 21.64], [13.152, 4.91, 21.64], [13.152, 10.574, 21.64], [11.736, 9.158, 23.557], [11.736, 6.326, 23.557], [11.736, 3.494, 23.557], [8.904, 9.158, 23.557], [8.904, 6.326, 23.557], [8.904, 3.494, 23.557], [6.073, 9.158, 23.557], [6.073, 6.326, 23.557], [6.073, 3.494, 23.557]]}, "structure_relaxed_by_DFT": {"cell_angstrom": [[8.495, 0.0, 0.0], [0.0, 8.495, 0.0], [0.0, 0.0, 29.057]], "elements": ["Mo", "Mo", "Mo", "Mo", "N", "N", "N", "N", "Mo", "Mo", "Mo", "Mo", "Mo", "Mo", "Mo", "Mo", "N", "N", "N", "N", "Mo", "Mo", "Mo", "Mo", "Mo", "Mo", "Mo", "Mo", "N", "N", "N", "N", "Mo", "Mo", "Mo", "Mo", "Mo", "Mo", "Mo", "Mo", "N", "N", "N", "N", "Mo", "Mo", "Mo", "Mo", "Mo", "Mo", "Mo", "Mo", "N", "N", "N", "N", "Mo", "Mo", "Mo", "Mo", "Mo", "Mo", "Mo", "Mo", "N", "N", "N", "N", "Mo", "Mo", "Mo", "Mo", "Ir", "Ir", "Ir", "Ir", "Ir", "Ir", "Ir", "Ir", "Ir", "Ir", "Ir", "Ir", "Ir", "Ir", "Ir", "Ir", "Ir", "Ir", "Ir", "Ir", "Ir", "Ir", "Ir", "Ir", "Ir", "Ir", "Ir", "Ir", "Ir", "Ir", "Ir", "Ir", "Ir", "Ir", "Ir", "Ir"], "positions_angstrom": [[0.012, 0.001, 5.77], [0.012, 4.249, 5.77], [4.26, 0.001, 5.77], [4.26, 4.249, 5.77], [8.495, 2.123, 5.5], [8.495, 6.371, 5.5], [4.247, 2.123, 5.5], [4.247, 6.371, 5.5], [2.124, 2.125, 5.861], [2.124, 6.373, 5.861], [6.371, 2.125, 5.861], [6.371, 6.373, 5.861], [2.127, 8.494, 7.546], [2.127, 4.246, 7.546], [6.375, 8.494, 7.546], [6.375, 4.246, 7.546], [8.495, 8.495, 7.765], [8.495, 4.247, 7.765], [4.247, 8.495, 7.765], [4.247, 4.247, 7.765], [8.489, 2.124, 7.66], [8.489, 6.371, 7.66], [4.241, 2.124, 7.66], [4.241, 6.371, 7.66], [2.124, 2.124, 9.612], [2.124, 6.372, 9.612], [6.372, 2.124, 9.612], [6.372, 6.372, 9.612], [2.124, 0.0, 9.722], [2.124, 4.248, 9.722], [6.372, 0.0, 9.722], [6.372, 4.248, 9.722], [0.0, 0.0, 9.832], [0.0, 4.248, 9.832], [4.248, 0.0, 9.832], [4.248, 4.248, 9.832], [-0.008, 2.12, 11.494], [-0.009, 6.368, 11.583], [4.248, 2.123, 11.471], [4.246, 6.369, 11.531], [2.132, 2.129, 11.674], [2.132, 6.378, 11.705], [6.36, 2.134, 11.717], [6.353, 6.38, 11.773], [2.127, -0.009, 11.803], [2.128, 4.263, 11.796], [6.372, -0.015, 11.78], [6.373, 4.272, 11.791], [8.501, 0.009, 13.447], [8.493, 4.241, 13.449], [4.28, 0.011, 13.684], [4.284, 4.243, 13.679], [-0.036, 2.125, 13.563], [-0.032, 6.374, 13.75], [4.244, 2.128, 13.516], [4.26, 6.375, 13.632], [2.112, 2.117, 13.759], [2.09, 6.377, 13.825], [6.337, 2.132, 13.849], [6.359, 6.357, 13.972], [2.054, 8.563, 15.561], [2.059, 4.176, 15.563], [6.431, 8.535, 15.736], [6.428, 4.22, 15.723], [-0.008, 0.002, 15.465], [-0.007, 4.244, 15.466], [4.204, 0.011, 15.825], [4.207, 4.223, 15.818], [8.522, 2.123, 15.696], [8.586, 6.367, 15.935], [4.113, 2.114, 15.634], [4.058, 6.365, 15.721], [10.337, 7.714, 17.905], [10.336, 4.999, 17.908], [10.416, 10.606, 17.685], [7.511, 7.708, 17.98], [7.511, 5.008, 17.98], [7.514, 10.601, 17.912], [13.279, 7.836, 17.771], [13.278, 4.882, 17.77], [13.245, 10.605, 18.045], [11.776, 9.167, 19.695], [11.793, 6.356, 19.724], [11.776, 3.545, 19.693], [8.968, 9.179, 19.694], [8.985, 6.357, 19.794], [8.967, 3.533, 19.693], [6.109, 9.168, 19.777], [6.057, 6.356, 19.735], [6.111, 3.543, 19.774], [10.369, 7.772, 21.57], [10.369, 4.94, 21.57], [10.369, 10.604, 21.57], [7.537, 7.772, 21.57], [7.537, 4.94, 21.57], [7.537, 10.604, 21.57], [13.201, 7.772, 21.57], [13.201, 4.94, 21.57], [13.201, 10.604, 21.57], [11.785, 9.188, 23.488], [11.785, 6.356, 23.488], [11.785, 3.524, 23.488], [8.953, 9.188, 23.488], [8.953, 6.356, 23.488], [8.953, 3.524, 23.488], [6.121, 9.188, 23.488], [6.121, 6.356, 23.488], [6.121, 3.524, 23.488]]}, "notes_on_the_results": {"warnings": ["The ceramic itself would cleave for less than the work of adhesion, at 4.60 J/m².", "By PET-MAD's energies of known phases, these two would react, by 0.24 eV an atom. This is their contact before any new phase has grown."]}, "run_times": ["search of a film's placings with PET-MAD (108 atoms): 103 s on 16 vCPUs (AMD EPYC).", "r²SCAN+rVV10 relaxation of a slab, 5 runs (36 to 108 atoms): 66 to 539 s each on 16 vCPUs (AMD EPYC, Intel Xeon)."]}